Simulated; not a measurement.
{"subject": "a clean grain boundary", "material": "Mo (bcc)", "boundary": "Σ9 (110) twist boundary", "method": "Plane-wave PAW DFT in our DFT code, at 0 K, without vibrations or spin–orbit coupling. The cell is a periodic bicrystal of 108 atoms, with two equivalent boundaries about 14 Å apart. r²SCAN relaxed its atoms (to 0.01 eV/Å, from a shaken start in place of the program's test for saddles) and its third vector, with the other two held at r²SCAN's bulk lattice. The boundary's energy is the bicrystal's excess over the perfect crystal, on the same k-points in the plane. The work of separation is the energy to part one boundary into two faces in the same repeat, so it has no plastic work and no larger reconstruction. The faces are as the cut leaves them, and may keep part of the boundary. r²SCAN relaxed the faces on a coarser mesh, and their energy is on the bicrystal's. The values in PBEsol and RPBE are single points on r²SCAN's structures, scaled evenly to each method's own bulk volume. The bicrystal's mesh has 64 k-points, a Gaussian smearing of 0.15 eV is extrapolated to none, and the smooth cutoff's middle is 450 eV in r²SCAN, 450 eV in PBEsol and 450 eV in RPBE. The search for lower electronic states was on for these energies.", "search": "Potentials only proposed the structures. 936 trials, many with annealing, varied the grains' slide and the boundary's number of atoms, in repeats of up to 2 coincidence cells. Most ran on the learned potential NEP89, and the learned potential PET-MAD ranked the best. The first two searches, which were independent, ended on the same energy. r²SCAN relaxed 3 candidates, and this is the lowest that ended soundly, or the simplest within 0.003 J/m² plus 0.7% of it. The cut is the weakest that the potential found among 109 flat and wavy ones.", "lab_check": "This sort missed its lab check, of clean boundaries in metals. The median of three of our higher-energy boundaries stood for a polycrystal. The energies were measured hot, and ours are at 0 K. Works of separation are unchecked.", "our_tests": "These are of samples from all our crystals. Of 62 boundaries searched again, about three times as long and from other seeds, 4 fell by 3 to 5% in energy and no other by over 1%. In 30, grains 1.7 times as thick changed the energy by 1.3% on average (at most 6.5%), and the excess volume by 0.03 Å (10% of its mean). Relaxing 13 again, with no symmetry and the program's own tolerances and test for saddles, left 12 within 0.5%, while one grain of the other transformed. On six, VASP's r²SCAN was within 3% of our DFT code's in the work of separation, and in the energy within 4%, or 0.003 J/m² for a twin of 0.02.", "geometry": {"disorientation_deg": 38.9, "lower_grain's_directions": {"x": "[1-14]", "y": "[2-2-1]"}, "r²SCAN_lattice_constants_A": [3.151, 3.151, 3.151], "in_series": ["twist on (110), at 38.9° (the twist angle)"]}, "boundary_energy_J_m2": {"r²SCAN": 1.217, "PBEsol": 1.167, "RPBE": 1.079}, "work_of_separation_J_m2": {"r²SCAN": 4.86, "PBEsol": 5.1, "RPBE": 4.21}, "agreement": "The methods agree on the sign of the boundary's energy, and span 11% of r²SCAN's value. The methods agree on the sign of the work of separation, and span 18% of r²SCAN's value.", "r²SCAN_form": {"about": "A bond joins atoms within 3.8 Å. An atom is disturbed if its nearest shells, of twelve or more atoms, lie, as a root mean square, over a tenth of the shortest bond from their places in either grain. A hole's radius is the distance from its middle to the nearest nucleus. Counts are for one boundary.", "excess_volume_A3_per_A2": 0.14, "repeat_in_coincidence_cells": 1, "repeat's_area_A2": 63.2, "the_boundary's_plane_is": "no mirror or glide plane", "disturbed_atoms_per_nm2": 28.5, "net_bonds_missing_per_nm2": 6.3, "bonds_cut_in_separation_per_nm2": 50.7, "shortest_distances_A": {"bicrystal": {"Mo–Mo": 2.53}, "bulk": {"Mo–Mo": 2.73}}, "roomiest_hole's_radius_A": {"bicrystal": 2.02, "bulk": 1.76}}, "r²SCAN_sites": {"about": "The 9 most disturbed of the boundary's unlike sites, and then the bulk's.", "columns": ["element", "height_over_the_boundary_A", "in_each_repeat", "bonds", "shortest_bond_A", "mean_bond_A", "voronoi_volume_A3", "bader_charge_e"], "rows": [["Mo", 1.1, 2, 14, 2.73, 2.94, 16.5, 0.04], ["Mo", 1.18, 2, 13, 2.69, 2.9, 16.1, 0.01], ["Mo", 1.17, 2, 14, 2.69, 2.97, 16.2, 0.0], ["Mo", 1.2, 2, 14, 2.54, 2.99, 16.2, -0.01], ["Mo", 1.16, 2, 14, 2.57, 2.97, 16.3, 0.02], ["Mo", 1.23, 2, 13, 2.63, 2.89, 15.8, -0.03], ["Mo", 1.24, 2, 13, 2.54, 2.91, 16.0, -0.03], ["Mo", 1.19, 2, 14, 2.53, 2.98, 16.3, -0.01], ["Mo", 1.21, 2, 13, 2.66, 2.9, 16.0, -0.02], ["Mo", "bulk", null, 14, 2.73, 2.91, 15.6, 0.0]]}, "r²SCAN_other_forms": [{"repeat_in_coincidence_cells": 2, "boundary_energy_J_m2": 1.309, "excess_volume_A3_per_A2": 0.14}], "r²SCAN_structure": {"about": "The relaxed bicrystal, in Cartesian Å. One boundary lies at z = 13.51, and the other at about 0.", "cell": [[6.684, 4.726, 0.0], [-6.684, 4.726, 0.0], [-1.208, -2.094, 27.012]], "atoms": ["Mo -1.14 6.31 1.10", "Mo 2.71 2.65 1.16", "Mo -3.36 4.72 1.17", "Mo 1.14 7.87 1.19", "Mo 1.73 5.25 1.19", "Mo 4.87 4.28 1.20", "Mo -2.62 2.09 1.21", "Mo 0.41 1.07 1.23", "Mo -0.37 3.58 1.23", "Mo -2.59 6.83 3.39", "Mo 0.36 5.77 3.41", "Mo -4.09 2.62 3.41", "Mo -0.37 8.40 3.42", "Mo 3.34 4.73 3.42", "Mo -4.81 5.26 3.42", "Mo -1.86 4.20 3.43", "Mo 1.12 3.15 3.43", "Mo -1.12 1.57 3.43", "Mo -3.34 4.73 5.63", "Mo 4.82 4.20 5.63", "Mo -1.11 6.30 5.64", "Mo 1.11 7.88 5.64", "Mo 1.85 5.25 5.64", "Mo -0.37 3.67 5.64", "Mo 0.37 1.05 5.64", "Mo 2.60 2.63 5.64", "Mo -2.60 2.10 5.65", "Mo -4.08 2.63 7.86", "Mo -2.60 6.83 7.86", "Mo 0.37 5.78 7.87", "Mo -0.37 8.40 7.87", "Mo -1.85 4.20 7.87", "Mo -1.11 1.58 7.87", "Mo 1.11 3.15 7.87", "Mo -4.82 5.25 7.87", "Mo 3.34 4.72 7.88", "Mo -5.57 3.15 10.07", "Mo -1.12 6.31 10.08", "Mo 1.86 5.25 10.08", "Mo 4.81 4.19 10.08", "Mo -3.34 4.72 10.09", "Mo 0.37 1.06 10.09", "Mo -2.59 2.11 10.10", "Mo -0.36 3.68 10.10", "Mo 2.59 2.62 10.11", "Mo 0.37 5.87 12.27", "Mo -0.41 8.39 12.28", "Mo -4.06 2.63 12.30", "Mo -4.87 5.17 12.31", "Mo -1.73 4.21 12.32", "Mo -1.14 1.58 12.32", "Mo 3.36 4.73 12.34", "Mo -2.71 6.80 12.34", "Mo 1.14 3.15 12.40", "Mo -5.46 3.15 14.61", "Mo -1.62 6.80 14.67", "Mo -0.99 0.01 14.67", "Mo -3.18 1.58 14.69", "Mo -2.60 4.21 14.70", "Mo 0.54 5.17 14.71", "Mo -0.26 2.63 14.72", "Mo 2.77 3.66 14.74", "Mo 2.00 1.14 14.74", "Mo -0.22 7.35 16.90", "Mo -3.96 3.68 16.91", "Mo -1.73 2.11 16.92", "Mo -0.98 4.72 16.93", "Mo 2.00 5.78 16.93", "Mo 4.23 4.19 16.93", "Mo 0.51 0.53 16.93", "Mo -3.20 6.31 16.94", "Mo 1.25 3.15 16.94", "Mo -3.21 1.58 19.14", "Mo -0.97 0.00 19.14", "Mo -5.43 3.15 19.14", "Mo 0.51 5.25 19.14", "Mo 2.00 1.06 19.14", "Mo -1.71 6.83 19.15", "Mo -2.47 4.20 19.15", "Mo -0.24 2.63 19.15", "Mo 2.74 3.68 19.15", "Mo -3.95 3.68 21.37", "Mo 1.26 3.16 21.37", "Mo -0.97 4.73 21.37", "Mo 0.51 0.53 21.37", "Mo 3.48 1.58 21.38", "Mo -1.72 2.10 21.38", "Mo -2.46 -0.52 21.38", "Mo -6.92 2.63 21.38", "Mo -4.68 1.05 21.38", "Mo -2.46 4.20 23.58", "Mo 1.99 1.05 23.58", "Mo -1.71 6.83 23.59", "Mo -5.44 3.17 23.59", "Mo -3.21 1.58 23.59", "Mo -0.23 2.63 23.59", "Mo 0.52 5.25 23.60", "Mo 2.75 3.67 23.61", "Mo -0.99 0.01 23.62", "Mo 3.48 1.49 25.78", "Mo -3.98 3.70 25.78", "Mo -0.95 4.72 25.80", "Mo -1.75 2.19 25.81", "Mo 1.39 3.15 25.82", "Mo -4.71 1.05 25.83", "Mo -6.90 2.62 25.85", "Mo 0.41 0.55 25.85", "Mo -2.43 -0.52 25.91"]}, "run_times": ["search for the boundary's low forms, on the learned potential NEP89 (in LAMMPS) and the learned potential PET-MAD, 2 runs: 454 to 461 s each on 16 vCPUs (AMD EPYC).", "r²SCAN relaxation of the bulk, in our DFT code (1 atoms): 12 s on 16 vCPUs (AMD EPYC).", "r²SCAN relaxation of one form of the boundary, with single points of it and of the perfect crystal, in our DFT code, 2 runs (108 to 117 atoms): 919 to 1,665 s each on 16 vCPUs (AMD EPYC, Intel Xeon).", "r²SCAN relaxation of one form of the boundary, with single points of it and of the perfect crystal, in our DFT code (216 atoms): 3,165 s on 32 vCPUs (Intel Xeon).", "r²SCAN single points of the bicrystal and the perfect crystal, in our DFT code, 2 runs (108 to 216 atoms): 1,806 to 2,453 s each on 32 vCPUs (AMD EPYC).", "search for the weakest cut, on the learned potential PET-MAD (108 atoms): 142 s on 16 vCPUs (AMD EPYC).", "r²SCAN relaxation and single point of the cleaved cell, in our DFT code (108 atoms): 1,109 s on 32 vCPUs (AMD EPYC).", "PBEsol relaxation of the bulk, in our DFT code (1 atoms): 13 s on 16 vCPUs (AMD EPYC).", "PBEsol single points of the bicrystal and the perfect crystal, in our DFT code, in which at least one calculation stopped for want of memory: 932 s on 16 vCPUs (Intel Xeon).", "PBEsol single points of the bicrystal and the perfect crystal, in our DFT code (108 atoms): 1,044 s on 32 vCPUs (Intel Xeon).", "PBEsol single point of the cleaved cell, in our DFT code (108 atoms): 459 s on 32 vCPUs (AMD EPYC).", "RPBE relaxation of the bulk, in our DFT code (1 atoms): 13 s on 16 vCPUs (AMD EPYC).", "RPBE single points of the bicrystal and the perfect crystal, in our DFT code, in which at least one calculation stopped for want of memory: 1,205 s on 16 vCPUs (AMD EPYC).", "RPBE single points of the bicrystal and the perfect crystal, in our DFT code (108 atoms): 983 s on 32 vCPUs (Intel Xeon).", "RPBE single point of the cleaved cell, in our DFT code (108 atoms): 423 s on 32 vCPUs (Intel Xeon).", "r²SCAN single points of the bicrystal and the perfect crystal, in our DFT code, in which at least one calculation stopped for want of memory: 2,183 s on 32 vCPUs (AMD EPYC)."]}